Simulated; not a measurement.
{"formula": "Co3Al2B2", "space_group": "Cmmm", "property": "surface energy and work function", "of": {"face": "(1 1 0)", "termination": "half a plane of Co, with Co at 0.53 Å and B at 0.81 Å beneath it as cut"}, "method": {"name": "r²SCAN on a slab", "program": "dft", "known_error": "In our r²SCAN tests on four faces of Fe and Ni, work functions were 0.25 to 1.0 eV too low, and Fe's mean surface energy matched measurement; other magnets' are untested."}, "notes": ["Those differ slightly, which adds to the error of any difference between the runs, and can by itself fail a check.", "The slab was started in the crystal's magnetic order, and no other was tried at the face.", "The surface stress is rough: in our test on one face of a metal, it went from 0.8 to 1.9 N/m with the mesh and the thickness.", "The moments are sizes, for each element's outermost atoms, however deep those lie. Each is within a sphere whose radius is about 0.4 of its atom's shortest bond, so a change in that bond at the face changes the value by that alone.", "The cut leaves half of one plane on each side, and a face that ends in a whole plane can have very different values.", "The slab is bare and stoichiometric. A learned potential (PET-OMat) chose its cut and starting positions, from which r²SCAN relaxed it. A reconstruction may have been missed, and no other thickness was tried.", "The remaining notes are on the crystal's structure and ground state.", "r²SCAN puts the magnetic metals Cr, Fe and Co too low in energy beside many of their compounds, so one that has been made can seem unstable, most of all where that element is among its competing phases.", "r²SCAN can give a metal moments that are too large, or that the real one lacks, and can choose the wrong order."], "structure": {"cell": {"a": 2.96, "b": 16.533, "c": 2.763}, "sites": [["Co", "2a", 0, 0, 0], ["Co", "4i", 0, 0.1819, 0], ["Al", "4j", 0, 0.4176, 0.5], ["B", "4j", 0, 0.279, 0.5]], "relaxed_in": "r²SCAN", "starting_structure": "a calculated one, made by putting other elements into a structure from the Materials Project or the Crystallography Open Database and relaxing it with the learned potential PET-OMat", "slab": {"atoms": 56, "thickness_A": 11.7, "surface_cell": {"a": 2.76, "b": 16.8, "gamma": 90.0}}}, "values": {"surface_energy_J_per_m2": 2.63, "work_function_eV": 4.78, "tensile_surface_stress_averaged_over_directions_N_per_m": 0.9, "outer_atoms_move_out_from_slab_middle_A": {"Co": -0.04}, "moment_within_spheres_of_topmost_atoms_μB": {"Co": 1.6}, "their_moment_within_spheres_in_the_crystal_μB": {"Co": 0.84}}, "ground_state": {"method": "r²SCAN", "program": "dft", "energy_above_hull_meV_per_atom": 46, "magnetic_order": "ferromagnetic"}, "notes_on_the_results": {"notes": ["The cut breaks 34.5 Co–Al (2.44 to 2.61 Å), 17.2 Co–B (2.13 Å), 8.6 Al–Al (2.96 Å), 4.3 B–B (1.76 Å) and 4.3 Co–Co (2.69 Å) bonds per nm², for the two new faces together.", "Another cut of this face gives 2.73 J/m²."]}, "run_times": {"this_property": ["The learned potential PET-OMat, first guess at the structure, which DFT may not use (7 atoms): 15 s on 4 vCPUs (AMD EPYC).", "The learned potential PET-OMat, screening and relaxations of candidate slabs, 3 runs (at most 96 atoms): from 29 s (1 face) to 3.9 min (14 faces) on 16 vCPUs (AMD EPYC), summing to 5.3 min.", "r²SCAN relaxation in a fixed cell (42 atoms, 52 k-points, spin-polarised, cell with vacuum, 6 steps): 2.0 min on 16 vCPUs (AMD EPYC).", "r²SCAN relaxation in a fixed cell (14 atoms, 182 k-points, spin-polarised, cell with vacuum, 5 steps): 58 s on 4 vCPUs (Intel Xeon 6975P-C).", "r²SCAN single point (42 atoms, 95 k-points, spin-polarised, cell with vacuum): 2.2 min on 16 vCPUs (AMD EPYC).", "r²SCAN single point, 2 runs (spin-polarised): 43 s (7 atoms, 3,040 k-points) and 80 s (14 atoms, 380 k-points, cell with vacuum) on 4 vCPUs (Intel Xeon 6975P-C).", "r²SCAN single point (7 atoms, 3,230 k-points, spin-polarised): 13 min on 4 vCPUs (AMD EPYC).", "r²SCAN relaxation in a fixed cell, 2 runs (spin-polarised, cell with vacuum): 1.9 min (56 atoms, 42 k-points, 6 steps) and 1.9 min (28 atoms, 70 k-points, 10 steps) on 16 vCPUs.", "r²SCAN single point, 4 runs (spin-polarised): from 28 s (7 atoms, 3,220 k-points) to 3.1 min (56 atoms, 80 k-points, cell with vacuum) on 16 vCPUs (AMD EPYC), summing to 5.3 min.", "Together these used 6.0 vCPU-hours.", "These runs were for 4 cuts of its faces together."]}}